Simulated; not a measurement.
{"material": "Two layers of H-WTe₂, antiparallel", "series": ["One layer on H-WTe₂, antiparallel, on a common lattice: the upper layer changes", "H-WTe₂ on one layer, antiparallel, on a common lattice: the lower layer changes", "Bilayers of one compound, trigonal prismatic (H), with a centre of inversion: the compound changes"], "method": "Plane-wave PAW DFT in VASP, with static nuclei and a dipole correction, for a free-standing stack. It's relaxed in r²SCAN+rVV10 at 380 eV and 12×12 k-points, and again in each of rev-vdW-DF2, optB86b-vdW and LDA, on that method's own lattice. The lattice is the lone layer's. HSE06-D3(BJ) gives single points on the r²SCAN+rVV10 structures, at 350 eV and 9×9 k-points. Levels are generalised Kohn–Sham ones, on the mesh and the lines of symmetry, or for HSE06 on its mesh and at the main method's edges and valleys. Spin–orbit coupling is left out unless it's named, and starts with spin were tried in r²SCAN+rVV10. Each layer's type of structure is assumed, and it may never have been made in that form. The whole upper layer is shifted along the cell's long diagonal, and at each shift only its mean place in the plane is held. Each stacking keeps its symmetry, which in the hollows is threefold. Barriers and stresses are read from a Fourier series through those energies and slopes. Real bilayers switch by moving their walls, so the barrier gives no coercive field. The FFT grids are set by hand, so that compared runs share them, and VASP warns wherever one is under its accurate size.", "definitions": "In the eclipsed stacking the facing anions lie over each other, and the hollow ones are a third and two thirds of the cell's long diagonal from it. A stacking's letters are its planes' sites from the bottom, with capitals for the anions and a space between layers. Two layers are parallel if the sites run the same way from the first plane of each to its second. The binding energy is against the layers alone on the same lattice, per area of one interface, and a spacing is between the facing planes of atoms.", "known_errors": ["Against measurements, r²SCAN+rVV10's mean absolute error, as a share of their mean, is 16% for the steps of BN's and four dichalcogenides' parallel stacks of 2 to 6 layers (chiefly Wang et al., arXiv:2108.07659, and Cao et al., arXiv:2407.20303; 14 values, mostly too low; 18% in changes between like cases, with 13 of 16 the right way; mark met); 2.8% for a BN bilayer's steps up to 1.7 GPa (arXiv:2609.30491; 5 values, mostly too high; 13% in changes between like cases, with 10 of 10 the right way; mark met); 6% for the splittings at K between the layers of WSe₂ (2 values; 36% in changes between like cases, with 1 of 1 the right way; mark met); 7% for bilayers' shear modes (10 values, mostly too low; 29% in changes between like cases, with 4 of 4 the right way; mark met); 6% for their breathing modes (7 values, mostly too low; 48% in changes between like cases, with 5 of 5 the right way; mark met); 51% for a shear wall's width in WS₂ (Weston et al., arXiv:1911.12664, who don't define it; 1 value, too high; mark missed); 0.3% for hexagonal layers' lattice constants, against their bulk crystals' (11 values, mostly too high; 2.2% in changes between like cases, with 53 of 53 the right way; mark met); 1.6% for the distances between layers' middles, against their bulk crystals' (13 values, mostly too high; 3.4% in changes between like cases, with 67 of 67 the right way; mark met). The marks are our own, and were set beforehand.", "Barriers and binding energies weren't checked against measurements. In an early sample of these bilayers, the bridge's energy differs from the RPA's by 6% (40 cases, and 30% at worst) in r²SCAN+rVV10, and by 77% (40 cases, mostly above, and 124% at worst) in HSE06-D3(BJ). Neither the RPA nor HSE06-D3(BJ) has its own spacings, on which that energy depends steeply.", "The LDA has no long-range dispersion. Its binding energies in an early sample of bilayers differ from r²SCAN+rVV10's by 34% (144 cases, mostly below, and 50% at worst).", "In an early sample, Quantum ESPRESSO differs from VASP by 7% (47 cases, mostly below, and at worst −9.9 against +1.9 mV) in the step, and 11% (56 cases, mostly below, and 18% at worst) in the bridge's energy. Each such percentage is the sum of the differences' sizes over the sum of the values'. A later case can differ by more than the sample's worst.", "A Janus layer's own step differs between the codes through Quantum ESPRESSO's potentials, which were made for PBE. In one MoSSe layer its step is 11% under VASP's with PseudoDojo's and 5% over with SG15's, while harder potentials move VASP's by under 2%.", "Band edges and gaps weren't checked against measurements. These methods' gaps, HSE06's included, are usually under a free layer's quasiparticle gap."], "layers_from_the_bottom": [{"layer": "H-WTe₂", "structure": "trigonal prismatic (H)", "r²SCAN+rVV10": {"own_lattice_constant_A": 3.541, "strain_percent": 0.0, "size_of_its_own_step_V": 0.0}}], "symmetry": "The pair has a centre of inversion at every shift, so no stacking has a dipole, and it isn't a sliding ferroelectric.", "lattice_constant_A": {"r²SCAN+rVV10": 3.541, "rev-vdW-DF2": 3.531, "optB86b-vdW": 3.527, "LDA": 3.475}, "binding_energy_in_the_lower_hollow_meV_per_A2": {"r²SCAN+rVV10": 22.48, "LDA": 15.7}, "stackings": {"first hollow": {"sites": "AbA BaB", "spacing_A": {"r²SCAN+rVV10": 3.537, "rev-vdW-DF2": 3.405, "optB86b-vdW": 3.408, "LDA": 3.287}, "upward_force_left_on_the_upper_layer_eV_per_A_per_cell": {"HSE06-D3(BJ)": -0.223}, "shear_mode_of_rigid_layers_per_cm": {"r²SCAN+rVV10": 14.8, "optB86b-vdW": 16.3, "LDA": 18.7}, "breathing_mode_of_rigid_layers_per_cm": {"r²SCAN+rVV10": 22.2, "rev-vdW-DF2": 23.9, "optB86b-vdW": 23.7, "LDA": 25.4}, "gap_eV": {"r²SCAN+rVV10": 1.126, "rev-vdW-DF2": 1.015, "rev-vdW-DF2 with spin–orbit coupling": 0.797, "optB86b-vdW": 1.019, "LDA": 1.003, "HSE06": 1.419}, "valence_and_conduction_edges_against_the_vacuum_above_eV": {"r²SCAN+rVV10": [-4.836, -3.71], "rev-vdW-DF2": [-4.857, -3.842], "rev-vdW-DF2 with spin–orbit coupling": [-4.652, -3.855], "optB86b-vdW": [-4.807, -3.788], "LDA": [-4.906, -3.902], "HSE06": [-4.948, -3.529]}, "their_places": {"r²SCAN+rVV10": ["K, with 50% and 50% on the layers from the bottom", "K, with 50% and 50% on the layers from the bottom"], "rev-vdW-DF2 with spin–orbit coupling": ["K, with 50% and 50% on the layers from the bottom", "0.60 of the way from Γ to K, with 50% and 50% on the layers from the bottom"], "HSE06": ["K, with 50% and 50% on the layers from the bottom", "K, with 50% and 50% on the layers from the bottom"]}}, "second hollow": {"sites": "AbA CbC", "energy_over_the_first_hollow_meV_per_cell": {"r²SCAN+rVV10": 40.36, "LDA": 65.71, "HSE06-D3(BJ)": 77.55}, "spacing_A": {"r²SCAN+rVV10": 3.749, "rev-vdW-DF2": 3.641, "optB86b-vdW": 3.644, "LDA": 3.603}, "upward_force_left_on_the_upper_layer_eV_per_A_per_cell": {"HSE06-D3(BJ)": -0.188}, "shear_mode_of_rigid_layers_per_cm": {"r²SCAN+rVV10": 7.5, "optB86b-vdW": 7.9, "LDA": 6.9}, "breathing_mode_of_rigid_layers_per_cm": {"r²SCAN+rVV10": 19.2, "rev-vdW-DF2": 19.6, "optB86b-vdW": 19.7, "LDA": 18.2}, "gap_eV": {"r²SCAN+rVV10": 1.168, "rev-vdW-DF2": 1.125, "rev-vdW-DF2 with spin–orbit coupling": 0.8, "optB86b-vdW": 1.137, "LDA": 1.143, "HSE06": 1.465}, "valence_and_conduction_edges_against_the_vacuum_above_eV": {"r²SCAN+rVV10": [-4.881, -3.713], "rev-vdW-DF2": [-4.91, -3.785], "rev-vdW-DF2 with spin–orbit coupling": [-4.639, -3.84], "optB86b-vdW": [-4.86, -3.723], "LDA": [-4.971, -3.828], "HSE06": [-4.997, -3.531]}, "their_places": {"r²SCAN+rVV10": ["K, with 50% and 50% on the layers from the bottom", "K, with 50% and 50% on the layers from the bottom"], "rev-vdW-DF2 with spin–orbit coupling": ["K, with 50% and 50% on the layers from the bottom", "K, with 50% and 50% on the layers from the bottom"], "HSE06": ["K, with 50% and 50% on the layers from the bottom", "K, with 50% and 50% on the layers from the bottom"]}}, "bridge": {"sites": "midway between the hollows", "energy_over_the_first_hollow_meV_per_cell": {"r²SCAN+rVV10": 36.25, "LDA": 54.68, "HSE06-D3(BJ)": 73.83}, "spacing_A": {"r²SCAN+rVV10": 3.746, "LDA": 3.571}, "upward_force_left_on_the_upper_layer_eV_per_A_per_cell": {"HSE06-D3(BJ)": -0.189}}, "eclipsed": {"sites": "AbA AcA", "energy_over_the_first_hollow_meV_per_cell": {"r²SCAN+rVV10": 92.48, "LDA": 104.97, "HSE06-D3(BJ)": 199.34}, "spacing_A": {"r²SCAN+rVV10": 4.235, "rev-vdW-DF2": 4.14, "optB86b-vdW": 4.142, "LDA": 4.153}, "upward_force_left_on_the_upper_layer_eV_per_A_per_cell": {"HSE06-D3(BJ)": -0.147}}}, "sliding_between_the_hollows": {"methods_agree_on_the_lower_hollow": "yes", "barrier_from_the_lower_hollow_meV_per_cell": {"r²SCAN+rVV10": 42.39, "LDA": 66.64}, "barrier_from_the_lower_hollow_meV_per_A2": {"r²SCAN+rVV10": 3.904, "LDA": 6.374}, "barrier_from_the_higher_hollow_meV_per_cell": {"r²SCAN+rVV10": 2.03, "LDA": 0.94}, "largest_shear_stress_out_of_the_lower_hollow_MPa": {"r²SCAN+rVV10": 705.0, "LDA": 1131.0}}, "r²SCAN+rVV10_along_the_long_diagonal": {"shift_from_the_eclipsed_stacking_A": [0.0, 1.022, 2.044, 2.555, 3.066, 3.577, 4.088, 5.111], "energy_meV_per_cell": [92.48, 61.7, 0.0, 16.06, 36.25, 42.39, 40.36, 68.93], "spacing_A": [4.235, 3.952, 3.537, 3.619, 3.746, 3.771, 3.749, 4.016]}, "r²SCAN+rVV10_structure_in_the_first_hollow": {"cell_A": [[3.0664, -1.7704, 0.0], [3.0664, 1.7704, 0.0], [0.0, 0.0, 25.0]], "fractional_positions": {"Te": "0.0000 0.0000 0.2852; 0.0000 0.0000 0.4293; 0.3333 0.3333 0.5707; 0.3333 0.3333 0.7148", "W": "0.3333 0.3333 0.3572; 0.0000 0.0000 0.6428"}}, "run_times": ["r²SCAN+rVV10 relaxation in VASP, 6 runs (3 to 6 atoms): 51 to 377 s each on 8 vCPUs (AMD EPYC).", "r²SCAN+rVV10 relaxation in VASP, 6 runs (6 atoms): 286 to 760 s each on 16 vCPUs (AMD EPYC).", "r²SCAN+rVV10 single point and bands in VASP, 2 runs (6 atoms): 136 to 172 s each on 16 vCPUs (AMD EPYC, Intel Xeon).", "r²SCAN+rVV10 single points in VASP, 2 runs (6 atoms): 354 to 448 s each on 8 vCPUs (AMD EPYC, Intel Xeon).", "rev-vdW-DF2 relaxation in VASP, 10 runs (3 to 6 atoms): 32 to 218 s each on 8 vCPUs (AMD EPYC, Intel Xeon).", "rev-vdW-DF2 single point and bands in VASP, 2 runs (6 atoms): 59 to 131 s each on 8 vCPUs (AMD EPYC).", "rev-vdW-DF2 single point and bands with spin–orbit coupling in VASP, 2 runs (6 atoms): 178 to 274 s each on 16 vCPUs (AMD EPYC).", "rev-vdW-DF2 single points in VASP, 2 runs (6 atoms): 152 to 225 s each on 8 vCPUs (AMD EPYC, Intel Xeon).", "optB86b-vdW relaxation in VASP, 10 runs (3 to 6 atoms): 24 to 220 s each on 8 vCPUs (AMD EPYC, Intel Xeon).", "optB86b-vdW single point and bands in VASP, 2 runs (6 atoms): 77 to 111 s each on 8 vCPUs (AMD EPYC).", "optB86b-vdW single points in VASP, 2 runs (6 atoms): 204 to 301 s each on 8 vCPUs (AMD EPYC).", "LDA relaxation in VASP, 10 runs (3 to 6 atoms): 21 to 207 s each on 8 vCPUs (AMD EPYC, Intel Xeon).", "LDA single point and bands in VASP, 2 runs (6 atoms): 73 to 76 s each on 8 vCPUs (AMD EPYC).", "LDA single points in VASP, 2 runs (6 atoms): 196 to 254 s each on 8 vCPUs (AMD EPYC).", "HSE06-D3(BJ) single point in VASP, 4 runs (6 atoms): 817 to 1,391 s each on 32 vCPUs (AMD EPYC).", "r²SCAN+rVV10 single points with spin in VASP, 2 runs (6 atoms): 362 to 406 s each on 8 vCPUs (AMD EPYC).", "r²SCAN+rVV10 single points of the layers, together and alone, in VASP, 2 runs (6 atoms): 148 to 237 s each on 8 vCPUs (AMD EPYC)."]}